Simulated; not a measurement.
{"material": "amorphous Fe₆₃Zr₂₀P₁₇", "nominal_atomic_percent": {"Fe": 63.0, "P": 17.0, "Zr": 20.0}, "how_its_cells_were_made": "The learned potential PET-OMat-S 1.0 cooled 4 melts of about 100 atoms (starting temperature 1700 to 2100 K) at 19 to 24 K/ps, with its pressure corrected to DFT's, to 45% of their starting temperature, and then to 300 K in a few ps. VASP, in r²SCAN at one k-point, with collinear spin from a ferromagnetic start, then relaxed each glass's atoms and volume at 0 K. So fast a quench leaves more disorder than a real glass has, and the composition may really crystallise or unmix.", "cell": "Number 1 of 4. One cell's values scatter about the glass's.", "atoms_in_the_cell": {"Fe": 62, "P": 16, "Zr": 20}, "structure": {"method": "A learned potential's quench, relaxed in r²SCAN by VASP.", "cubic_cell_side_angstrom": 11.127, "positions_angstrom": {"Fe": [[7.38, 10.97, 8.56], [1.07, 2.1, 2.91], [10.07, 9.84, 4.62], [6.19, 7.84, 6.29], [3.67, 8.47, 5.71], [2.56, 2.28, 5.08], [5.6, 7.5, 4.02], [2.85, 10.86, 6.03], [1.66, 9.44, 4.29], [10.16, 1.74, 1.37], [4.12, 1.36, 7.65], [7.56, 8.99, 3.74], [7.65, 7.79, 1.64], [6.09, 1.31, 3.9], [6.9, 5.85, 2.91], [5.28, 4.55, 1.51], [8.89, 10.49, 2.21], [10.0, 3.39, 10.45], [5.49, 10.14, 4.75], [10.94, 1.22, 9.67], [7.77, 8.63, 8.25], [2.5, 8.74, 7.9], [1.1, 9.96, 9.74], [6.8, 1.06, 6.32], [8.77, 1.72, 8.66], [2.41, 4.64, 5.52], [3.0, 5.62, 1.31], [7.73, 6.22, 8.23], [10.33, 3.17, 7.79], [8.42, 9.39, 11.05], [0.31, 10.76, 2.73], [3.85, 3.11, 9.15], [7.97, 3.94, 9.35], [2.52, 7.44, 10.13], [1.45, 0.6, 0.87], [4.54, 5.31, 3.71], [9.38, 5.08, 6.61], [0.7, 10.16, 7.05], [7.62, 9.83, 6.13], [5.63, 4.62, 8.35], [5.67, 1.93, 1.56], [10.05, 1.28, 3.75], [4.32, 6.09, 6.06], [7.95, 1.58, 2.5], [6.11, 9.63, 10.25], [5.1, 0.87, 10.13], [3.67, 9.65, 10.14], [9.74, 10.3, 9.02], [6.53, 5.51, 10.62], [2.46, 1.27, 9.96], [4.12, 5.2, 10.38], [5.85, 3.21, 10.58], [0.4, 8.0, 5.63], [4.37, 3.41, 6.53], [4.29, 2.91, 3.67], [0.63, 4.96, 7.19], [6.28, 2.17, 8.41], [2.14, 6.74, 6.78], [11.12, 5.65, 4.89], [10.53, 10.61, 0.44], [0.86, 0.55, 4.99], [0.28, 3.11, 5.14]], "P": [[8.03, 0.14, 4.35], [6.47, 3.54, 3.28], [2.39, 4.12, 3.25], [2.62, 10.92, 8.31], [0.8, 2.62, 0.13], [9.16, 5.86, 2.72], [9.69, 9.17, 6.86], [10.59, 8.62, 10.64], [7.12, 7.61, 10.25], [3.94, 8.9, 3.21], [3.74, 0.29, 0.69], [4.56, 1.15, 5.48], [1.08, 6.7, 0.9], [10.03, 5.16, 8.85], [8.02, 3.06, 6.93], [3.1, 4.9, 7.85]], "Zr": [[4.83, 7.23, 8.69], [10.44, 8.16, 2.42], [10.99, 7.52, 8.32], [7.93, 0.98, 10.97], [8.04, 3.87, 1.15], [2.24, 6.8, 3.65], [4.93, 7.3, 1.05], [9.68, 0.79, 6.47], [6.54, 4.97, 5.69], [5.94, 10.29, 1.82], [0.12, 4.5, 1.96], [8.7, 7.17, 5.18], [1.38, 4.84, 9.92], [5.15, 10.08, 7.58], [9.41, 6.32, 11.03], [2.14, 9.13, 1.24], [3.25, 2.92, 0.9], [1.56, 2.16, 7.5], [3.23, 0.34, 3.26], [8.85, 3.59, 4.39]]}}, "density": {"method": "The volume that VASP's r²SCAN gave after the learned potential's quench.", "known_error": "Against 31 measured amorphous metals it was 3% high on average, and its root-mean-square error in a change was 9%.", "g_per_cm3": 6.97}}